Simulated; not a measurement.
{"formula": "Mg2PN3", "space_group": "Cmc2_1", "property": "point defect", "of": {"defect": "Si on N's site", "site": ["N", "8b", 0.1405, 0.1968, 0.5498]}, "method": {"name": "DD-RSH-CAM supercell at one k-point, with the atoms held where r²SCAN left them after a search in PBEsol, and corrected for its size", "program": "VASP 6.6.1, with our DFT code for the band gap and the permittivities, and pydefect 0.10.1 for the correction", "known_error": "Four deep acceptors' levels were 0.4 to 1.2 eV deeper than measured."}, "notes": ["The remaining notes are on the crystal's structure and ground state.", "The gap in r²SCAN is typically 20 to 30% too narrow, by our tests."], "caution": "Some of these results are doubtful; see the notes after them.", "values": {"host_band_gap_eV": 6.02, "stable_charges": [3, 2, 1, 0, -1], "further_charges_may_be_stable": true, "transition_levels": [{"charges": "+3/+2", "above_valence_band_eV": 1.15, "below_conduction_band_eV": 4.87}, {"charges": "+2/+1", "above_valence_band_eV": 1.86, "below_conduction_band_eV": 4.15}, {"charges": "+1/0", "above_valence_band_eV": 2.03, "below_conduction_band_eV": 3.99}, {"charges": "0/-1", "above_valence_band_eV": 3.11, "below_conduction_band_eV": 2.91}]}, "structure": {"cell": {"a": 9.723, "b": 5.653, "c": 4.708}, "sites": [["Mg", "8b", 0.1633, 0.1662, 0], ["P", "4a", 0, 0.338, 0.478], ["N", "4a", 0, 0.3901, 0.1236], ["N", "8b", 0.1405, 0.1968, 0.5498]], "relaxed_in": "r²SCAN", "starting_structure": "a calculated one from the Materials Project"}, "ground_state": {"method": "r²SCAN", "program": "our DFT code", "energy_above_hull_meV_per_atom": 0, "magnetic_order": "none"}, "notes_on_the_results": {"notes": ["Charges from +3 to −1 were calculated, in a supercell of 72 atoms whose images lie 9.7 Å apart. There, at one mean-value k-point, away from Γ, VASP relaxed 15 defect structures with PBEsol, and then, with r²SCAN, the best at each charge that the defect held. A relaxation stops, often at its first step in the second functional, once it is predicted to gain under 4 meV more in the first or 8 meV in the second, and that gain is counted. One that runs out of steps may have up to 50 meV left. The size correction (after Kumagai and Oba) uses a static permittivity of 7.4 to 12.8 by axis. Of two sites it is on the one that is lowest at a charge of −1, by 0.71 eV in PBEsol. Its other charges were started only there, and on another site its levels may differ.", "VASP then ran DD-RSH-CAM on five of the defect's structures and on the perfect cell, with the atoms held. Those are the states that were stable in r²SCAN or might become so, and the hybrid hasn't tested any other charge. The valence-band top is the perfect cell's highest level, moved by r²SCAN's step from its k-point to the true top, and the gap of 6.0 eV is DD-RSH-CAM's by our DFT code. DD-RSH-CAM's share of exact exchange falls from 100% at short range to 25% at long range, which is the inverse of the crystal's electronic permittivity, and is half way between at 0.3 Å.", "As the Fermi level rises through the gap, the defect's charge goes from +3 to +2, then +1, then 0, then −1. (+3/+2) lies 1.15 eV above the valence-band top and 4.87 eV below the conduction-band bottom. (+2/+1) lies 1.86 eV above the valence-band top and 4.15 eV below the conduction-band bottom. (+1/0) lies 2.03 eV above the valence-band top and 3.99 eV below the conduction-band bottom. (0/−1) lies 3.11 eV above the valence-band top and 2.91 eV below the conduction-band bottom.", "Counting from the valence-band top, the study from r²SCAN's energies, in HSE06's gap of 5.1 eV, has (+3/+2) at 0.51 eV; (+2/+1) at 1.26 eV; (+1/0) at 1.49 eV; (0/−1) at 2.56 eV. That puts (+3/+2) 4.55 eV, (+2/+1) 3.80 eV, (+1/0) 3.58 eV and (0/−1) 2.51 eV below HSE06's conduction-band bottom.", "At a charge of −1, it has 1 P at 2.05 Å and 4 Mg at 2.31 to 2.64 Å, where N had 1 P at 1.62 Å and 4 Mg at 2.07 to 2.60 Å. At a charge of 0, with one unpaired electron and 49% of the atoms' spin on one Si, it has 1 P at 2.09 Å and 4 Mg at 2.35 to 2.74 Å, where N had 1 P at 1.62 Å and 4 Mg at 2.07 to 2.60 Å, and lies 0.3 Å off the site. At a charge of +1, it has 1 N at 2.08 Å, 1 P at 2.19 Å and 3 Mg at 2.34 to 2.48 Å, where N had 1 P at 1.62 Å and 3 Mg at 2.07 to 2.14 Å, and lies 0.7 Å off the site, and 2 Mg atoms have moved 0.6 to 0.8 Å away from the defect's site. At a charge of +2, with one unpaired electron and 50% of the atoms' spin on one Si, it has 1 N at 1.92 Å and 1 P at 2.25 Å, where N had 1 P at 1.62 Å and 3 Mg at 2.07 to 2.14 Å, and lies 0.8 Å off the site, and one Mg atom has moved 0.9 Å away from the defect's site. At a charge of +3, it has 2 N at 1.92 to 2.11 Å and 1 P at 2.29 Å, where N had 1 P at 1.62 Å and 3 Mg at 2.07 to 2.14 Å, and lies 1.0 Å off the site, and one Mg atom has moved 1.3 Å away from the defect's site.", "No charge more positive than +3 was calculated, though it may reach one, so a level may be missing. Only the nearest neighbours are listed, so longer bonds may be left out.", "The charge +1 is stable by only 0.08 eV, which is within this method's error, so it may not be stable at all."]}, "run_times": {"this_property": ["Our DFT code, r²SCAN DFPT permittivity and Born charges with their ground state (12 atoms, 72 k-points, further k-points of its own for the field's response): 5 s on 16 vCPUs (AMD EPYC).", "Our DFT code, RPA@r²SCAN dielectric matrix at one q-point with its ground state (12 atoms, 6 k-points, 1,161 empty bands, 150 eV screening cutoff): 40 s on 16 vCPUs (Intel Xeon).", "Our DFT code, DD-RSH-CAM single point (12 atoms, 48 k-points): 19 s on 16 vCPUs (AMD EPYC).", "Our DFT code, DD-RSH-CAM's screened stand-in single point with band energies (12 atoms, 48 k-points, bands at 5 k-points): 27 s on 16 vCPUs (AMD EPYC).", "Our DFT code, r²SCAN single point (12 atoms, 72 k-points): 4 s on 4 vCPUs (AMD EPYC).", "Our DFT code, HSE06 single point with band energies (12 atoms, 48 k-points, bands at 5 k-points): 20 s on 16 vCPUs (AMD EPYC).", "Our DFT code, r²SCAN single point with band energies (12 atoms, 126 k-points, bands at 4 k-points): 8 s on 4 vCPUs (AMD EPYC).", "Our DFT code, r²SCAN DFPT Γ-point phonons, permittivity and Born charges with their ground state (12 atoms, 72 k-points, further k-points of its own for the field's response): 19 s on 16 vCPUs (Intel Xeon).", "pydefect, finite-size charge corrections, 20 runs: 2 to 3 s each on 4 vCPUs, summing to 42 s.", "Its runs, timed or not, include those on the perfect crystal, and the semilocal search for the defect's structures."]}}